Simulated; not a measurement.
{"formula": "NbC2H6SeCl5", "space_group": "Cmc2_1", "property": "refractive index and optical absorption", "method": {"name": "r²SCAN+rVV10 by independent particles, moved to HSE06's gap, without excitons, local fields, phonons or spin–orbit coupling", "program": "dft", "known_error": "In our tests on three crystals of molecules or rare-gas atoms the refractive index was 6 to 9% too high, partly because their relaxed cells are denser than the measured ones."}, "notes": ["The onsets rest on HSE06's gap, which is too narrow in such crystals, and leave out excitons, which lower a real edge and so take back much of that error, or reverse it. In our two tests, that gap lay 0.3 and 0.4 eV above the measured edge of absorption."], "caution": "The crystal's structure or ground state is in some doubt; see the notes after the results.", "values": {"refractive_index_at_long_wavelengths": 1.99, "electronic_permittivity": 3.97, "refractive_index_at_589_nm": 2.13, "refractive_index_at_589_nm_by_polarisation": {"along a": 2.17, "along b": 2.08, "along c": 2.13}, "birefringence_at_long_wavelengths": 0.068, "birefringence_at_589_nm": 0.091, "abbe_number": null, "onset_of_direct_absorption_at_1_per_μm_eV": 2.66, "onset_above_band_gap_eV": 0.07, "onset_of_direct_absorption_at_10_per_μm_eV": 2.77, "direct_absorption_at_589_nm_per_μm": 0, "efficiency_of_an_ideal_solar_cell_0.5_μm_thick_by_direct_absorption_percent": 8.5}, "structure": {"cell": {"a": 7.983, "b": 11.837, "c": 10.752}, "sites": [["Nb", "4a", 0, 0.2058, 0], ["C", "8b", 0.1804, 0.4459, 0.1946], ["H", "8b", 0.1637, 0.3787, 0.2625], ["H", "8b", 0.1724, 0.4709, 0.7372], ["H", "8b", 0.2019, 0.0638, 0.645], ["Se", "4a", 0, 0.4361, 0.0731], ["Cl", "4a", 0, 0.017, 0.9468], ["Cl", "4a", 0, 0.1744, 0.2142], ["Cl", "4a", 0, 0.2773, 0.7966], ["Cl", "8b", 0.211, 0.2678, 0.5038]], "relaxed_in": "r²SCAN+rVV10", "starting_structure": "a measured one from the Crystallography Open Database"}, "ground_state": {"method": "r²SCAN+rVV10", "program": "dft", "energy_above_hull_meV_per_atom": 20, "magnetic_order": "none"}, "notes_on_the_results": {"notes": ["Every transition is moved up by 0.71 eV, which makes the least direct gap 2.60 eV, as in HSE06. That is also its band gap, to within 0.02 eV.", "The transition across r²SCAN+rVV10's least direct gap, at Γ, is weak: its Kane energy 2|p|²/m is 0.04 eV, as a mean over polarisations (0.00 along a, 0.10 along b and 0.00 along c). That is summed over the 2 transitions within about 0.03 eV of the lowest. The first transition at that point whose mean Kane energy is 1 eV or more lies 1.19 eV higher.", "The polarisations' onsets lie close together: their spread, from where one reaches 1 per μm to where all do, is 0.07 eV.", "Up to 10 eV, the mean ε₂, smoothed by 0.1 eV, has peaks of 2.0 at 2.9 eV, 6.4 at 4.3 eV, 5.9 at 5.2 eV and 3.3 at 8.8 eV.", "The mean index rises by 0.1958 from 656 to 486 nm, for an Abbe number of 5.8, which doesn't count, since the crystal absorbs at or near those wavelengths.", "Sunlight (AM1.5G) offers 5.2 mA/cm² above the band gap of 2.59 eV, of which a film 500 nm thick on a mirror, with no reflection at its front, absorbs 4.1. With only the radiative loss of a perfect absorber with that gap, a film's efficiency would be 8.5%.", "The remaining notes are on the crystal's structure and ground state.", "In our tests on crystals of molecules, so narrow a gap in r²SCAN+rVV10 was typically 25 to 40% narrower than HSE06's."]}, "run_times": {"this_property": ["HSE06 single point with band energies (30 atoms, 24 k-points, bands at 2 k-points): 37 s on 32 vCPUs (AMD EPYC).", "r²SCAN+rVV10 single point with independent-particle optics (30 atoms, 48 k-points, 190 bands, k·p interpolation between the k-points): 25 s on 16 vCPUs (AMD EPYC).", "r²SCAN+rVV10 single point with independent-particle optics (30 atoms, 48 k-points, 1 k-point for the optics, 55 empty bands): 24 s on 16 vCPUs (AMD EPYC).", "Together these used 33 vCPU-minutes."]}}